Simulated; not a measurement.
{"formula": "Ba2BiScO6", "space_group": "Fm-3m", "property": "band gap under pressure", "method": {"name": "r²SCAN, from cells of slightly less and more volume with the shape and atoms relaxed, at 0 K", "program": "dft", "known_error": "In our tests of r²SCAN on nine mostly stiff crystals without moments, the gap's dE/d ln V was on average 1.0 eV from the measured one and its dE/dP 7 meV per GPa, though a soft crystal's error per GPa can be many times that."}, "notes": ["The slopes leave out spin–orbit coupling, which can change them.", "The remaining notes are on the crystal's structure and ground state.", "The gap in r²SCAN is typically 20 to 30% too narrow, by our tests."], "values": {"gap_slope_with_pressure_meV_per_GPa": 55.8, "gap_slope_with_log_volume_eV": -7.69, "least_direct_gap_slope_with_log_volume_eV": -7.73, "hydrostatic_bulk_modulus_GPa": 138}, "structure": {"cell": {"a": 8.383}, "sites": [["Ba", "8c", 0.25, 0.25, 0.25], ["Bi", "4a", 0, 0, 0], ["Sc", "4b", 0.5, 0.5, 0.5], ["O", "24e", 0.2499, 0, 0]], "relaxed_in": "r²SCAN", "starting_structure": "a calculated one, made by putting other elements into a structure from the Materials Project or the Crystallography Open Database and relaxing it with the learned potential PET-OMat"}, "ground_state": {"method": "r²SCAN", "program": "dft", "energy_above_hull_meV_per_atom": 0, "band_gap_eV": 2.38, "band_gap_with_spin_orbit_eV": 2.41, "magnetic_order": "none"}, "notes_on_the_results": {"notes": ["With 2% less and more volume (steps of 0.02 in ln V), and the shape and atoms relaxed, the pressure changes by +2.88 and −2.63 GPa, which is a bulk modulus of 138 GPa.", "The r²SCAN gap changes by +156 meV when squeezed and by −152 meV when stretched, so dE/d ln V is −7.69 eV and dE/dP is 55.8 meV per GPa.", "The least direct gap changes by +157 meV when squeezed and by −152 meV when stretched, so its dE/d ln V is −7.73 eV and its dE/dP is 56.1 meV per GPa.", "The remaining notes are on the crystal's structure and ground state.", "The crystal's relaxation began in space group R-3 with 10 atoms in the primitive cell, and ended within 0.03 Å of the higher symmetry of space group Fm-3m."]}, "run_times": {"this_property": ["r²SCAN relaxation in a fixed cell, 5 runs (10 atoms, 320 k-points): from 6 s (1 step) to 14 s (4 steps) on 16 vCPUs (AMD EPYC), summing to 49 s.", "r²SCAN single point with band energies, 3 runs (10 atoms, 4×4×4 k-mesh, bands at 43 k-points): 10 to 14 s each on 4 vCPUs (AMD EPYC), summing to 35 s.", "Together these used 15 vCPU-minutes."]}}